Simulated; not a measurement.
{"fragment": "CH2CHCCH2", "formula": "C4H5", "face": "Ir(211)", "about": "Part of a network of reactions for the thermal atomic layer deposition of Ir on itself. The slab was cut from the crystal at rev-vdW-DF2's lattice (a = 3.859 Å), and is 8.5 Å thick, with its lowest 50% of atoms held. It has (111) terraces three atoms wide, between (100) steps. In rev-vdW-DF2's tests of this slab with Cl, CO and an adatom, a finer k-mesh than the energies' moved an energy of adsorption by up to 0.008 eV (0.4%), a wider cell (where the site was the same) by 0.009 eV (0.5%), and more held layers by 0.02 eV (1.2%), where the percentages are of those energies' mean size.", "method": "Plane-wave PAW DFT. rev-vdW-DF2 made the structures and vibrations, from starts that learned potentials proposed, and r²SCAN+rVV10, optB88-vdW and RPBE are single points on those structures. optB88-vdW is close kin to rev-vdW-DF2, so their agreement shows little, and RPBE has no dispersion, so it binds large fragments too weakly. A star marks what is adsorbed. Each fragment is alone in its cell on a clean face, where a film that grows is crowded and rough. Energies are electronic, with no zero-point energy unless they say so. The slab is Ir72, with its lowest 36 atoms held, in a cell of 1.09 nm² by 25 Å, with a dipole correction. Its k-mesh is 2×2 shifted for structures and 3×3 shifted for energies, which are extrapolated from a Gaussian smearing of 0.2 eV. Each energy had a search for lower electronic states. rev-vdW-DF2's also tested for a magnet, and the other methods have spin only where it found one. Free molecules and solids were relaxed in rev-vdW-DF2 too, in cells and meshes of their own, and each method has one cutoff for them and the slab. Atoms count as bonded within 1.22 times the sum of their covalent radii plus 0.1 Å, and hollows of different stacking aren't told apart. Wavenumbers are with the slab held still, so by the reduced mass the stretch of a bond to one of its atoms is too low, by up to about half where that atom is much the lighter.", "search": "The learned potential PET-MAD relaxed 112 starts, which were made by docking it at random sites. It then tried 64 changes to the lowest. Another learned potential relaxed 144 more starts. DFT relaxed 5 of the proposed structures.", "known_errors": ["Against 9 binding energies of H, O and small molecules on Ru, Rh and Ir, derived from measurements, the mean absolute error was 0.33 eV (29% of the mean size) in rev-vdW-DF2, 0.49 (43%) in r²SCAN+rVV10, 0.33 (29%) in optB88-vdW and 0.29 (25%) in RPBE. In rev-vdW-DF2, all of them were too strong. RPBE's error is mostly that of NH₃ and two alkanes, which it binds too weakly or not at all. In rev-vdW-DF2, 7 differences between them of over 0.2 eV (0.61 on average) were 25% off, and 100% had the right sign. So rev-vdW-DF2 missed our pass mark (0.2 eV and 25%, with differences under 50% off and 85% right in sign). Trends between faces are barely tested. No measured case had a halogen, a precursor or a large ligand, or was on Mo or a compound.", "A random 75 early fragments were searched again, about three times as hard and from another seed. In rev-vdW-DF2 that found a state over 0.1 eV lower (3% of a mean formation energy) in 6 of them, by at most 0.8 eV. The larger ones among them had had about 50 to 65 starts on PET-MAD, where later ones have 112."], "first_starts_that_became_something_else_on_PET-MAD": {"CH2CCCH2* + H*": 1}, "formation_energy_eV": {"reaction": "4 CH4(g) → CH2CHCCH2* + 5.5 H2(g)", "rev-vdW-DF2": 2.36, "r²SCAN+rVV10": 2.57, "optB88-vdW": 2.44, "RPBE": 3.82, "range": "1.46 eV, 52% of their mean size (0.21 eV without RPBE)", "signs": "agree"}, "in_rev-vdW-DF2": {"bonded": "C to 1 Ir (×3); C to 2 Ir", "bonds_to_the_slab_Å": {"C1–Ir(s)": [2.15], "C4–Ir(s)": [2.04, 2.36], "C5–Ir(s)": [2.19], "C7–Ir(s)": [2.16]}, "own_bonds_Å": {"C1–H2": 1.1, "C1–H3": 1.1, "C1–C4": 1.47, "C4–C5": 1.44, "C5–H6": 1.1, "C5–C7": 1.43, "C7–H8": 1.09, "C7–H9": 1.09}, "bader_charge_e": -0.25, "bader_charges_e": {"C1": -0.11, "H2": 0.03, "H3": 0.05, "C4": -0.2, "C5": -0.08, "H6": 0.05, "C7": -0.1, "H8": 0.05, "H9": 0.07}, "work_function_eV": {"clean": 5.53, "with_it": 4.97}, "d_band_centre_of_the_bonded_atoms_when_clean_eV": -2.03, "largest_move_of_a_slab_atom_Å": 0.16, "wavenumbers_cm-1": "112 155 218 328 360 413 471 509 568 729 762 881 894 949 977 1001 1104 1169 1202 1370 1404 1436 2952 3026 3032 3038 3113", "poses_and_their_eV_above_it_on_the_structures_mesh": [["C to 1 Ir (×3); C to 2 Ir", 0.0], ["C to 1 Ir (×3); C to 2 Ir", 0.1], ["C to 1 Ir (×2); C to 3 Ir; C to 2 Ir; H to 1 Ir", 0.25], ["C to 1 Ir (×3); C to 2 Ir", 0.29], ["C to 1 Ir (×3)", 0.51]], "structure_Å": "C1 0.00 0.00 1.48; H2 -0.98 0.15 1.96; H3 0.43 -0.98 1.71; C4 0.92 1.14 1.52; C5 0.53 2.35 2.19; H6 -0.36 2.33 2.83; C7 1.19 3.59 1.90; H8 0.77 4.50 2.33; H9 2.26 3.61 1.71; Ir(s) -0.11 0.19 -0.66; Ir(s) 0.24 2.88 0.09; Ir(s) 2.38 1.01 0.09"}, "run_times": ["a search for a fragment's poses with the learned potential PET-MAD (81 atoms): 397 s on 16 vCPUs (AMD EPYC).", "relaxations with a learned potential, and not DFT (81 atoms): 22 s on one shared H100.", "rev-vdW-DF2 relaxation of a slab, 6 runs (72 to 81 atoms): 37 to 267 s each on 16 vCPUs (AMD EPYC, Intel Xeon).", "rev-vdW-DF2 single point on a slab, with a search for lower electronic states, 3 runs (72 to 81 atoms): 23 to 454 s each on 16 vCPUs (AMD EPYC).", "r²SCAN+rVV10 single point on a slab, with a search for lower electronic states, 2 runs (72 to 81 atoms): 120 to 263 s each on 16 vCPUs (AMD EPYC).", "optB88-vdW single point on a slab, with a search for lower electronic states, 2 runs (72 to 81 atoms): 48 to 82 s each on 16 vCPUs (AMD EPYC, Intel Xeon).", "RPBE single point on a slab, with a search for lower electronic states, 2 runs (72 to 81 atoms): 37 to 68 s each on 16 vCPUs (AMD EPYC, Intel Xeon).", "rev-vdW-DF2 force constants of an adsorbate by finite differences in the DFT code, 2 runs (81 atoms): 722 to 748 s each on 16 vCPUs (AMD EPYC)."]}